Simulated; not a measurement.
{"material": "HfO2 with Mg on 3.12% of the cation sites and compensating vacancies on 1.56% of the O sites, as a (001) film at 0% biaxial strain", "series": ["Fluorite oxides with 1 Mg on cation sites and 1 anion vacancy, in a cell of 32 formula units, as a (001) film at 0% strain: the host changes", "HfO2 with 1 X on cation sites and 1 anion vacancy, in a cell of 32 formula units, as a (001) film at 0% strain: the element X changes", "HfO2 with n Mg on cation sites and n anion vacancies, in a cell of 32 formula units, as a (001) film at 0% strain: the number n changes", "HfO2 with 1 Mg on cation sites and 1 anion vacancy, in a cell of 32 formula units, as a (001) film: the strain changes"], "method": "Plane-wave PAW DFT in our DFT code, with static nuclei, in a neutral periodic cell of 32 formula units, Hf31MgO63. Structures were searched with the learned potential PET-MAD, which also proposed the steps, and relaxed on r²SCAN+rVV10's forces at the k-point (¼, ¼, ¼). Values in r²SCAN, PBEsol and LDA are each relaxed again in that functional, on its own lattice, and HSE06's are single points on the r²SCAN+rVV10 structures. Energies, gaps and charges are taken on four k-points that include Γ, after a search for lower electronic states, which also tries spin in the main method, and in the others if the gap is narrow. A gap is between the last filled and the first empty level there, a defect's included. The smooth cutoff is centred at 570 eV, or 510 eV in HSE06. The film is a bulk cell with no surfaces, whose plane is held at this strain from the same composition's stress-free polar phase (positive is tensile). It can stretch and shear out of that plane. The polar phase's long axis is a, its polar and spacer layers alternate along b, and its polar axis is c. Space groups are those of the pure oxides. Each phase was tested for a plateau by relaxing its atoms further, towards 0.001 eV/Å, and then its cell if they moved, and any fall of over 0.5 meV per formula unit was kept. The cations are in one fixed quasi-random arrangement. Coordinations are Hoppe's effective ones, with their weighted bond lengths. PET-MAD tried each compensating vacancy or guest anion on each site in turn, separately in each stress-free phase. The search for the tetragonal phase leans against forms in which Hf and Zr lose their eighth bond, and of two searches for a sevenfold phase, one that keeps it whole is preferred to one that half collapses. Each rival phase is clamped to the same plane, in the lowest of the orientations that fit it best. The polar phase has the film's named orientation, and is listed again in its own lowest one, which is the fair match for its rivals. Lattices are in the first one's axes. The orientations that are tried follow the pure phase's shape and symmetry, so with dopants or vacancies an untried one can lie lower. The other methods keep the main one's orientations, which needn't be their lowest, as the functionals differ in how far they favour a denser one. A phase that wasn't found may last in an orientation that fits less well. Two cells' levels are lined up by the mean electrostatic potential at their O atoms. There is no vibrational, surface or interface energy.", "known_errors": ["The checks against measurements give mean differences, for r²SCAN+rVV10 unless another method is named. Our marks were set beforehand. A value's is in brackets, and changes between compositions or stresses have to be within 50% of their size, with 80% going the right way.", "The polar phase's lattice constants, against measured ones of HfO2 with Ce, Y or Zr and of ZrO2: 0.6% off on 16 values (mark 1%). This met our marks.", "The HSE06 gap, against a film of Hf0.5Zr0.5O2: 6% too high on 1 value (mark 10%). This met our marks.", "The tetragonal phase's energy over the monoclinic's at 0 K, against the heats of that change in hot HfO2 and ZrO2: 28% too high on 2 values (mark 30%); the change is 98% off. This missed our marks.", "Whether the dopants with which one lab found a high remanent polarisation (Y, La, Sr, Ba, Nd, Sm and Er) favour polar over monoclinic HfO2, at 6.25%, more than those with a low one (Al, Ga, In, Mg, Co and Ni): 42 of 42 pairs go the right way. This met our marks. The order within either group wasn't tested.", "Which way HfO2's phases move with more Y, Sr, Ba, Mg or Ce, against experiment: 5 of 6 go the right way. This met our marks. The wrong one is Mg's.", "Other dopants weren't checked, nor the effects of vacancies or strain.", "VASP's r²SCAN+rVV10 differs by 6% on 23 energies (of 36 meV per formula unit on average).", "In undoped crystals, on 33 energies (of 47 meV per formula unit on average), the differences from the RPA are 6% for r²SCAN+rVV10, 33% for r²SCAN, 13% for PBEsol, 35% for LDA and 50% for HSE06.", "A doped cell's stress-free phases are searched twice, the second time harder. So a lower form may remain.", "Another quasi-random arrangement of the dopants changed 84 energies between phases by 24% on average, and 28 meV per formula unit at most."], "doubts": ["Some of these results are doubtful; see the notes after them."], "energy_over_the_polar_phase_meV_per_formula_unit": {"monoclinic (P2₁/c)": {"r²SCAN+rVV10": -38.9, "r²SCAN": -52.9, "PBEsol": -53.3, "LDA": -43.6, "HSE06": -57.6, "methods_agree_on_the_sign": "yes"}, "antipolar orthorhombic (Pbca)": {"r²SCAN+rVV10": -14.9, "r²SCAN": -11.3, "PBEsol": -12.3, "LDA": -14.0, "HSE06": -11.2, "methods_agree_on_the_sign": "yes"}, "tetragonal (P4₂/nmc)": {"r²SCAN+rVV10": 61.6, "r²SCAN": 60.6, "PBEsol": 55.8, "LDA": 54.8, "HSE06": 56.3, "methods_agree_on_the_sign": "yes"}, "non-polar orthorhombic (Pbcn)": {"r²SCAN+rVV10": 91.4, "r²SCAN": 50.7, "PBEsol": 86.3, "HSE06": 23.1, "methods_agree_on_the_sign": "yes among these, but there is no value in LDA"}, "best-oriented polar": {"r²SCAN+rVV10": 0.0, "r²SCAN": 0.0, "PBEsol": 0.0, "LDA": 0.0, "HSE06": 0.0, "methods_agree_on_the_sign": "too close to tell"}}, "lowest_of_these": {"r²SCAN+rVV10": "monoclinic", "r²SCAN": "monoclinic", "PBEsol": "monoclinic", "LDA": "monoclinic", "HSE06": "monoclinic"}, "changes": {"from": "HfO2 with Mg on 3.12% of the cation sites and compensating vacancies on 1.56% of the O sites, stress-free", "the monoclinic (P2₁/c) phase's energy over that of the polar phase in the film's named orientation, in meV per formula unit": {"r²SCAN+rVV10": 6.5, "r²SCAN": 9.1, "PBEsol": 7.1, "LDA": 5.9, "HSE06": 12.7, "methods_agree_on_the_sign": "yes"}, "the antipolar orthorhombic (Pbca) phase's energy over that of the polar phase in the film's named orientation, in meV per formula unit": {"r²SCAN+rVV10": 1.4, "r²SCAN": 1.5, "PBEsol": 1.2, "LDA": 1.2, "HSE06": -0.8, "methods_agree_on_the_sign": "too close to tell"}, "the tetragonal (P4₂/nmc) phase's energy over that of the polar phase in the film's named orientation, in meV per formula unit": {"r²SCAN+rVV10": 0.8, "PBEsol": -0.3, "LDA": 5.7, "HSE06": -0.6, "methods_agree_on_the_sign": "too close to tell among these, but there is no value in r²SCAN", "note": "The other case's record lists a doubt on this."}, "the non-polar orthorhombic (Pbcn) phase's energy over that of the polar phase in the film's named orientation, in meV per formula unit": {"r²SCAN+rVV10": 12.6, "r²SCAN": 15.3, "PBEsol": 11.7, "HSE06": 10.6, "methods_agree_on_the_sign": "yes among these, but there is no value in LDA"}, "the polar phase's gap, in eV": {"r²SCAN+rVV10": 0.0, "r²SCAN": 0.0, "PBEsol": 0.0, "LDA": 0.01, "HSE06": 0.0, "methods_agree_on_the_sign": "too close to tell"}, "the polar phase's last filled and first empty levels, in eV": {"HSE06": [0.0, 0.0]}}, "phases": {"polar orthorhombic (Pca2₁)": {"search": "PET-MAD relaxed 17 starts, of which 17 kept this phase, and r²SCAN+rVV10 refined 1.", "r²SCAN+rVV10": {"a_b_c_A": [5.223, 5.015, 5.055], "angles_deg": [89.9, 90.1, 90.0], "volume_per_cation_site_A3": 33.1, "by_element": {"Mg": {"coordination": 5.6, "bond_A": 2.106, "bader_charge_e": 1.77}, "Hf": {"coordination": 6.7, "bond_A": 2.128, "bader_charge_e": 2.73}, "O": {"coordination": 3.4, "bond_A": 2.127, "bader_charge_e": -1.37}}, "mean_anion_shifts_from_fluorite_A": {"tetragonal_along_a": 0.341, "polar_along_c": 0.274, "antipolar_along_c": 0.276}, "mean_stress_in_the_plane_GPa": 0.0, "rms_shift_from_the_pure_phase_A": 0.08}, "r²SCAN": {"a_b_c_A": [5.239, 5.028, 5.07], "angles_deg": [89.9, 90.1, 90.0]}, "PBEsol": {"a_b_c_A": [5.221, 5.015, 5.053], "angles_deg": [89.9, 90.1, 90.0]}, "LDA": {"a_b_c_A": [5.174, 4.975, 5.008], "angles_deg": [89.9, 90.1, 90.0]}, "gap_eV": {"r²SCAN+rVV10": 4.19, "r²SCAN": 4.28, "PBEsol": 3.77, "LDA": 3.73, "HSE06": 5.37}, "lowest_sites_found": [{"what": "anion vacancy", "bonded_sites": ["Hf", "Hf", "Mg"], "nearest_dopant_A": 2.0}]}, "monoclinic (P2₁/c)": {"search": "PET-MAD relaxed 20 starts, of which 20 kept this phase, and r²SCAN+rVV10 refined 4.", "r²SCAN+rVV10": {"a_b_c_A": [5.223, 5.015, 5.249], "angles_deg": [98.8, 90.0, 90.0], "volume_per_cation_site_A3": 33.97, "by_element": {"Mg": {"coordination": 5.8, "bond_A": 2.116, "bader_charge_e": 1.76}, "Hf": {"coordination": 6.7, "bond_A": 2.121, "bader_charge_e": 2.72}, "O": {"coordination": 3.4, "bond_A": 2.122, "bader_charge_e": -1.36}}, "mean_stress_in_the_plane_GPa": -0.9}, "r²SCAN": {"a_b_c_A": [5.239, 5.028, 5.277], "angles_deg": [98.9, 90.0, 90.0]}, "PBEsol": {"a_b_c_A": [5.221, 5.015, 5.262], "angles_deg": [99.0, 90.0, 90.0]}, "LDA": {"a_b_c_A": [5.174, 4.975, 5.213], "angles_deg": [99.1, 90.0, 90.0]}, "gap_eV": {"r²SCAN+rVV10": 4.47, "r²SCAN": 4.56, "PBEsol": 4.02, "LDA": 3.97, "HSE06": 5.64}, "last_filled_and_first_empty_levels'_shifts_from_the_polar_phase_eV": {"HSE06": [-0.06, 0.22]}, "lowest_sites_found": [{"what": "anion vacancy", "bonded_sites": ["Hf", "Hf", "Mg"], "nearest_dopant_A": 2.0}]}, "antipolar orthorhombic (Pbca)": {"search": "PET-MAD relaxed 18 starts, of which 18 kept this phase, and r²SCAN+rVV10 refined 2.", "r²SCAN+rVV10": {"a_b_c_A": [5.223, 5.015, 5.047], "angles_deg": [90.0, 89.8, 90.0], "volume_per_cation_site_A3": 33.05, "by_element": {"Mg": {"coordination": 5.9, "bond_A": 2.131, "bader_charge_e": 1.77}, "Hf": {"coordination": 6.8, "bond_A": 2.133, "bader_charge_e": 2.73}, "O": {"coordination": 3.5, "bond_A": 2.132, "bader_charge_e": -1.37}}, "mean_stress_in_the_plane_GPa": 1.7}, "r²SCAN": {"a_b_c_A": [5.239, 5.028, 5.061], "angles_deg": [90.0, 89.9, 90.0]}, "PBEsol": {"a_b_c_A": [5.221, 5.015, 5.045], "angles_deg": [90.0, 89.8, 90.0]}, "LDA": {"a_b_c_A": [5.174, 4.975, 5.001], "angles_deg": [90.0, 89.8, 90.0]}, "gap_eV": {"r²SCAN+rVV10": 4.29, "r²SCAN": 4.39, "PBEsol": 3.86, "LDA": 3.81, "HSE06": 5.46}, "last_filled_and_first_empty_levels'_shifts_from_the_polar_phase_eV": {"HSE06": [-0.08, 0.01]}, "lowest_sites_found": [{"what": "anion vacancy", "bonded_sites": ["Hf", "Hf", "Mg"], "nearest_dopant_A": 2.0}]}, "tetragonal (P4₂/nmc)": {"search": "PET-MAD relaxed 25 starts, of which 25 kept this phase, and r²SCAN+rVV10 refined 4.", "r²SCAN+rVV10": {"a_b_c_A": [5.223, 5.015, 5.078], "angles_deg": [87.3, 90.3, 90.0], "volume_per_cation_site_A3": 33.22, "by_element": {"Mg": {"coordination": 4.8, "bond_A": 2.067, "bader_charge_e": 1.77}, "Hf": {"coordination": 6.5, "bond_A": 2.125, "bader_charge_e": 2.73}, "O": {"coordination": 3.3, "bond_A": 2.126, "bader_charge_e": -1.37}}, "mean_stress_in_the_plane_GPa": 0.4, "rms_shift_from_the_pure_phase_A": 0.29, "share_of_Hf_and_Zr_with_eight_bonds_of_those_that_vacancies_allow": 0.18}, "r²SCAN": {"a_b_c_A": [5.239, 5.028, 5.09], "angles_deg": [87.4, 90.3, 90.0]}, "PBEsol": {"a_b_c_A": [5.221, 5.015, 5.078], "angles_deg": [87.2, 90.3, 90.0]}, "LDA": {"a_b_c_A": [5.174, 4.975, 5.035], "angles_deg": [87.0, 90.5, 90.0]}, "gap_eV": {"r²SCAN+rVV10": 4.62, "r²SCAN": 4.67, "PBEsol": 4.11, "LDA": 4.08, "HSE06": 5.79}, "last_filled_and_first_empty_levels'_shifts_from_the_polar_phase_eV": {"HSE06": [0.02, 0.44]}, "lowest_sites_found": [{"what": "anion vacancy", "bonded_sites": ["Hf", "Hf", "Hf", "Mg"], "nearest_dopant_A": 2.1}]}, "non-polar orthorhombic (Pbcn)": {"search": "PET-MAD relaxed 17 starts, of which 17 kept this phase, and r²SCAN+rVV10 refined 1.", "r²SCAN+rVV10": {"a_b_c_A": [5.223, 5.015, 5.587], "angles_deg": [89.7, 89.2, 90.0], "volume_per_cation_site_A3": 36.58, "by_element": {"Mg": {"coordination": 4.9, "bond_A": 2.044, "bader_charge_e": 1.76}, "Hf": {"coordination": 5.8, "bond_A": 2.086, "bader_charge_e": 2.74}, "O": {"coordination": 2.9, "bond_A": 2.087, "bader_charge_e": -1.38}}, "mean_stress_in_the_plane_GPa": 4.1}, "r²SCAN": {"a_b_c_A": [5.239, 5.028, 5.629], "angles_deg": [89.7, 89.7, 90.0]}, "PBEsol": {"a_b_c_A": [5.221, 5.015, 5.594], "angles_deg": [89.7, 89.2, 90.0]}, "gap_eV": {"r²SCAN+rVV10": 4.36, "r²SCAN": 4.38, "PBEsol": 4.03, "HSE06": 5.59}, "last_filled_and_first_empty_levels'_shifts_from_the_polar_phase_eV": {"HSE06": [-0.29, -0.07]}, "lowest_sites_found": [{"what": "anion vacancy", "bonded_sites": ["Hf", "Hf", "Mg"], "nearest_dopant_A": 2.0}]}, "best-oriented polar": {"search": "PET-MAD relaxed 18 starts, of which 18 kept this phase, and r²SCAN+rVV10 refined 2.", "r²SCAN+rVV10": {"a_b_c_A": [5.223, 5.015, 5.055], "angles_deg": [89.9, 90.1, 90.0], "volume_per_cation_site_A3": 33.1, "by_element": {"Mg": {"coordination": 5.6, "bond_A": 2.106, "bader_charge_e": 1.77}, "Hf": {"coordination": 6.7, "bond_A": 2.128, "bader_charge_e": 2.73}, "O": {"coordination": 3.4, "bond_A": 2.127, "bader_charge_e": -1.37}}, "mean_stress_in_the_plane_GPa": 0.0}, "r²SCAN": {"a_b_c_A": [5.239, 5.028, 5.07], "angles_deg": [89.9, 90.1, 90.0]}, "PBEsol": {"a_b_c_A": [5.221, 5.015, 5.053], "angles_deg": [89.9, 90.1, 90.0]}, "LDA": {"a_b_c_A": [5.174, 4.975, 5.008], "angles_deg": [89.9, 90.1, 90.0]}, "gap_eV": {"r²SCAN+rVV10": 4.19, "r²SCAN": 4.28, "PBEsol": 3.77, "LDA": 3.73, "HSE06": 5.37}, "last_filled_and_first_empty_levels'_shifts_from_the_polar_phase_eV": {"HSE06": [0.0, 0.0]}}}, "r²SCAN+rVV10_structure_of_the_polar_phase": {"cell_A": [[10.446, 0.0, 0.0], [0.0, 10.031, 0.0], [-0.014, 0.021, 10.109]], "fractional_positions": {"Mg": "0.0291 0.0295 0.0141", "Hf": "0.0170 0.0086 0.4975; 0.9851 0.2394 0.2469; 0.9851 0.2387 0.7508; 0.0158 0.5120 0.0017; 0.0176 0.5044 0.4958; 0.9850 0.7440 0.2506; 0.9896 0.7331 0.7328; 0.2313 0.0095 0.2490; 0.2278 0.0086 0.7550; 0.2654 0.2408 0.9984; 0.2667 0.2391 0.4999; 0.2339 0.5096 0.2482; 0.2341 0.5062 0.7512; 0.2625 0.7473 0.9982; 0.2678 0.7426 0.4995; 0.5175 0.0105 0.9990; 0.5176 0.0095 0.4994; 0.4832 0.2406 0.2500; 0.4837 0.2387 0.7482; 0.5106 0.5052 0.0017; 0.5165 0.5081 0.5016; 0.4813 0.7418 0.2511; 0.4820 0.7423 0.7500; 0.7376 0.0118 0.2455; 0.7376 0.0101 0.7481; 0.7701 0.2385 0.9983; 0.7676 0.2404 0.4993; 0.7343 0.5046 0.2529; 0.7335 0.5073 0.7543; 0.7486 0.7361 0.0108; 0.7646 0.7411 0.5002", "O": "0.1369 0.1520 0.1291; 0.1178 0.1461 0.3762; 0.1324 0.1425 0.6245; 0.1239 0.1559 0.8735; 0.0648 0.4143 0.1806; 0.1850 0.4094 0.4291; 0.0672 0.4098 0.6791; 0.1852 0.4161 0.9347; 0.1313 0.6490 0.1231; 0.1181 0.6449 0.3739; 0.1341 0.6425 0.6214; 0.1113 0.6468 0.8717; 0.0667 0.9122 0.1899; 0.1857 0.9115 0.4328; 0.0645 0.9086 0.6779; 0.1657 0.9060 0.9270; 0.3848 0.1049 0.1234; 0.3681 0.1046 0.3744; 0.3832 0.1041 0.6244; 0.3686 0.1023 0.8748; 0.3182 0.3417 0.1805; 0.4352 0.3383 0.4328; 0.3169 0.3390 0.6810; 0.4341 0.3381 0.9280; 0.3810 0.6063 0.1254; 0.3672 0.6047 0.3755; 0.3836 0.6048 0.6257; 0.3626 0.6078 0.8758; 0.3174 0.8416 0.1787; 0.4346 0.8398 0.4305; 0.3147 0.8393 0.6822; 0.4327 0.8423 0.9301; 0.6333 0.1453 0.1232; 0.6192 0.1445 0.3730; 0.6331 0.1454 0.6236; 0.6185 0.1444 0.8739; 0.5657 0.4094 0.1821; 0.6839 0.4101 0.4321; 0.5679 0.4112 0.6838; 0.6858 0.4148 0.9347; 0.6275 0.6409 0.1303; 0.6163 0.6452 0.3775; 0.6348 0.6446 0.6289; 0.6100 0.6432 0.8792; 0.5714 0.9060 0.1751; 0.6854 0.9099 0.4277; 0.5681 0.9098 0.6797; 0.6942 0.9092 0.9291; 0.8831 0.1087 0.1232; 0.8688 0.1037 0.3734; 0.8836 0.1051 0.6222; 0.8684 0.1065 0.8716; 0.8171 0.3399 0.1800; 0.9334 0.3383 0.4286; 0.8153 0.3400 0.6801; 0.9306 0.3496 0.9244; 0.8788 0.6054 0.1243; 0.8662 0.6051 0.3753; 0.8838 0.5996 0.6239; 0.8670 0.6396 0.8772; 0.8208 0.8422 0.1714; 0.9342 0.8366 0.4334; 0.8209 0.8396 0.6827"}}, "notes_on_the_results": {"doubts": ["The cell that is listed as tetragonal is so only on average. It has distorted with the cell's own period, and only 18% of the Hf and Zr that could have eight bonds keep them. An undistorted tetragonal phase would lie higher.", "In LDA, the Pbcn phase relaxed to a structure nearer to the monoclinic phase. It ended 0.10 Å rms from the pure monoclinic phase, with 0 atoms over 0.7 Å from its sites, and 14% of the way to the tetragonal phase."]}, "run_times": ["one phase's search with PET-MAD, and its r²SCAN+rVV10 relaxations in our DFT code, 5 runs (95 atoms): 520 to 981 s each on 4 vCPUs (AMD EPYC).", "one phase's search with PET-MAD, and its r²SCAN+rVV10 relaxations in our DFT code, 5 runs (95 atoms): 533 to 1,106 s each on 8 vCPUs (AMD EPYC).", "tighter r²SCAN+rVV10 relaxations of the phases in our DFT code, 7 runs (95 atoms): 52 to 237 s each on 8 vCPUs (AMD EPYC, Intel Xeon).", "one phase's r²SCAN+rVV10 relaxations in our DFT code as a clamped film, with starts and steps from PET-MAD, 6 runs (95 atoms): 111 to 885 s each on 8 vCPUs (AMD EPYC, Intel Xeon).", "r²SCAN+rVV10 single points in our DFT code, with a search for lower electronic states and Bader charges (95 atoms): 2,340 s on 8 vCPUs (AMD EPYC).", "the phases, bands and saddle relaxed again in r²SCAN, in our DFT code, with steps from PET-MAD (95 atoms): 3,604 s on 8 vCPUs (Intel Xeon).", "tighter r²SCAN relaxations of the phases in our DFT code (95 atoms): 556 s on 8 vCPUs (Intel Xeon).", "r²SCAN single points in our DFT code, with a search for lower electronic states (95 atoms): 1,046 s on 8 vCPUs (AMD EPYC 9755).", "the phases, bands and saddle relaxed again in PBEsol, in our DFT code, with steps from PET-MAD (95 atoms): 4,059 s on 8 vCPUs (Intel Xeon).", "tighter PBEsol relaxations of the phases in our DFT code (95 atoms): 433 s on 8 vCPUs (AMD EPYC).", "PBEsol single points in our DFT code, with a search for lower electronic states (95 atoms): 247 s on 8 vCPUs (AMD EPYC).", "the phases, bands and saddle relaxed again in LDA, in our DFT code, with steps from PET-MAD (95 atoms): 8,139 s on 8 vCPUs (Intel Xeon).", "tighter LDA relaxations of the phases in our DFT code (95 atoms): 218 s on 8 vCPUs (AMD EPYC).", "LDA single points in our DFT code, with a search for lower electronic states (95 atoms): 201 s on 8 vCPUs (AMD EPYC).", "HSE06 single points in our DFT code, with a search for lower electronic states (95 atoms): 10,978 s on 16 vCPUs (Intel Xeon)."]}